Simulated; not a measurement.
{"title": "Cl₂ breaking the Ge–Si back bond of (*Si)₂GeCl₂, on Si(100)-(2×1), with one Cl on each dimer atom (after 1 Cl₂)", "sort": "cleavage of a back bond", "process": "chemical etching, by neutral molecules or atoms in a vacuum, with no ions, light or solvent", "equation": "(*Si)₂GeCl₂ + Cl₂(g) → (*Si)GeCl₃ + *SiCl", "notation": "A star marks an atom that is bound to the rest of the solid, a dot a dangling bond, and (g) one molecule or atom in the gas.", "surface": "Si(100)-(2×1), with one Cl on each dimer atom. Ge took the place of the reacting Si atom. The surface had already been through (*Si)₂(*SiCl)GeCl + Cl₂(g) → (*Si)₂GeCl₂ + *SiCl₂. Each earlier step gave the lowest such product that a search found, whatever its barrier.", "molecules": ["Cl₂, chlorine"], "series": [{"series": "A molecule breaks one of a surface atom's bonds (the proton's relay: none; the surface: Si(100)-(2×1), with one Cl on each dimer atom; the site: 1; the bond: to *Si (a back bond); the atom's end groups: Cl₂; the atom's bonds to the solid: 2; the earlier steps: 1 × Cl₂; the reacting element: Ge)", "what_changes": "the etchant", "here": "Cl₂"}, {"series": "A molecule breaks one of a surface atom's bonds (the etchant: Cl₂; the proton's relay: none; the surface: Si(100)-(2×1), with one Cl on each dimer atom; the site: 1; the bond: to *Si (a back bond); the atom's end groups: Cl₂; the atom's bonds to the solid: 2; the earlier steps: 1 × Cl₂)", "what_changes": "the reacting element", "here": "Ge"}, {"series": "A molecule breaks one of a surface atom's bonds (the etchant: Cl₂; the proton's relay: none; the surface: Si(100)-(2×1), with one Cl on each dimer atom; the site: 1; the atom's end groups at first: Cl; the reacting element: Ge; the kind of bond: one to the solid; the earlier steps' gas: Cl₂)", "what_changes": "the number of earlier steps on that atom, and where an atom has unlike bonds the one that breaks", "here": "1, (*Si)₂GeCl₂, bond to *Si (a back bond)"}, {"series": "A molecule breaks one of a surface atom's bonds (the etchant: X₂; the proton's relay: none; the surface: Si(100)-(2×1), with one X on each dimer atom; the site: 1; the bond: to *Si (a back bond); the atom's end groups: X₂; the atom's bonds to the solid: 2; the earlier steps: 1 × X₂; the reacting element: Ge)", "what_changes": "the halogen X", "here": "Cl"}], "method": {"slab": "The slab was cut from the bulk crystal, with 7 atomic layers and an H-capped back. The lowest 2 layers and their H are held. For this record DFT relaxed all but the 32 held atoms of the slab's 82 (GeSi₅₅H₁₆Cl₁₀), in a periodic cell of 10.87 by 10.87 Å at 90° (1.18 nm²) that is 27.5 Å high.", "dft": "Plane-wave PAW DFT, with a cutoff of 510 eV (around which the plane waves fade out), a 2×2 mesh of k-points shifted from Γ by 0.5 and 0.5 of a step, Gaussian smearing of 0.01 eV and a dipole correction. Each gas is one molecule in a box, at the same cutoff. Structures were converged on r²SCAN+rVV10's own forces, to 0.03 eV/Å unless a doubt says otherwise, by our optimiser, in which a learned potential only chooses the next point. Each energy is then a single point with a search for lower electronic states, magnetic ones included. The values in HSE06-D3(BJ), rev-vdW-DF2 and RPBE are such single points on r²SCAN+rVV10's structures, and not those methods' own minima or saddles. RPBE has no dispersion term, so can put a state that dispersion binds, as it does a large adsorbed molecule, far too high.", "search": "Paths were searched with the potential PET-MAD (PET-MAD-S 1.6, learned from r²SCAN without spin), with D3(BJ) added. From 2 choices of reacting atoms it relaxed 100 poses with the bonds half made, tried to climb from 6 of them to saddles, and drove the bonds from 26 other starts, and found 4 paths, repeats included. 2 of the lowest paths were then tried in DFT. The record gives one that runs downhill from the gas if there is one, and otherwise the lowest, preferring those without side reactions. Each saddle has a negative curvature in DFT, and was followed down on both sides. A lower path, or another reaction altogether, may exist. Any barrier between the gas and the path's start wasn't searched for in DFT. Beside those counts, a second search from 25 new starts, with another learned potential, offered DFT no further path. Paths that begin after some other reaction were refused. That was so for 5 of the first search's tries, so another reaction may come first. The lowest product was also sought by a second search, from new starts.", "clusters": "A value “on a cluster” is the slab's in HSE06-D3(BJ), plus the named method's less HSE06-D3(BJ)'s on H12Cl4GeSi5, which is cut from each structure around the reacting atoms, with H on its 12 cut bonds. A gas is its own cluster. Those runs are the DFT code's, all-electron and scalar-relativistic, with the functionals in x2c-TZVPPall with added diffuse functions, and with no counterpoise correction. CCSD(T) is on restricted Hartree–Fock orbitals, with a frozen core and frozen natural orbitals, in x2c-TZVPPall, and MP2 adds the step to x2c-QZVPPall with diffuse functions, without extrapolating. Whatever the cluster leaves out, such as most of a molecule's binding by dispersion, stays the hybrid's. As a test of the cut, the change from r²SCAN+rVV10 to HSE06-D3(BJ) in the barrier differs by 0.01 eV between cluster and slab, or 1% of that value.", "zero_point_terms": "They are harmonic, from the vibrations of 10 atoms at and around the reacting bonds, with all the others held.", "warnings": "The optimiser's points go through the program's interface for dynamics, which can warn of a trajectory's energy whenever the search jumps to an unrelated structure. A real change of electronic state at a given structure shows against its single point, and is then listed as a doubt."}, "known_errors": ["Where 17 saddles from the same search were set against experiments, mostly for small molecules on silicon and metals, r²SCAN+rVV10's energy from the gas was off by 0.38 eV on average (70% of their mean size), and too low in 16. Against seven measured activation energies of eliminations from silanes, halodisilanes and germanes in the gas, r²SCAN+rVV10 with zero-point terms was off by 0.18 eV on average (8%), and missed our mark on the changes between like reactions (0.28 eV off, or about 100% of their mean size). On those molecules ωB97M-V (7%) and CCSD(T) (5%) met our marks. The highest step of one atom's removal didn't predict the measured activation energies of eight whole etches of Si and SiO₂, and missed our mark. Three of those, all by halogens or their atoms, had a stage for which no path to a stable product was found, and the other five were off by 0.8 eV on average (about 80%).", "In a random 44 steps with a whole barrier, a harder search from another seed moved that by a mean 0.04 eV (3%), and lowered no highest saddle by over 0.05 eV, but in two it found only a barrier 0.3 or 0.5 eV (5 or 48%) higher. Of eight with a partial or stray path, it lowered one by 1.05 eV (75% of those barriers' mean). Of 11 with no barrier, it gave a saddle in one. ", "Energies are electronic ones, extrapolated to no smearing, with no zero-point, thermal or entropy terms and no spin–orbit coupling. They hold for this slab and coverage, and the slab's size wasn't varied for this case.", "A surface that earlier steps prepared may not be in its lowest form. "], "doubts": ["In this step both of the molecule's halves form new bonds. A step in which one atom is taken and the rest escapes as a radical wasn't searched, and may be easier.", "Some of these results are doubtful; see the notes after them."], "reacting_bonds": {"mechanism_searched": "The reacting Ge atom gains Cl, and the Si atom from which it parts gains Cl.", "site_and_mechanism": "directly", "bonds_to_form": ["Ge49–Cl83", "Si48–Cl84"], "bonds_to_break": ["Cl83–Cl84", "Ge49–Si48"]}, "outcome": "One saddle was found on the path.", "values": [{"quantity": "barrier", "definition": "The energy of the saddle less that of the path's start.", "eV": {"r²SCAN+rVV10": 0.56, "CCSD(T) on a cluster": 0.89, "HSE06-D3(BJ)": 0.7, "rev-vdW-DF2": 0.49, "RPBE": 1.2, "ωB97M-V on a cluster": 0.92}, "agreement": "The slab's 3 methods with dispersion span 0.21 eV, or 37% of r²SCAN+rVV10's value.", "zero_point_term_to_add_eV": {"r²SCAN+rVV10": 0.0}}, {"quantity": "saddle's energy from the gas", "definition": "The energy of the saddle less that of the reactants apart. It's negative where the saddle lies below the gas's level.", "eV": {"r²SCAN+rVV10": 0.37, "CCSD(T) on a cluster": 0.72, "HSE06-D3(BJ)": 0.51, "rev-vdW-DF2": 0.32, "RPBE": 1.29, "ωB97M-V on a cluster": 0.75}, "agreement": "The slab's 3 methods with dispersion agree on the sign, and span 0.19 eV, or 51% of r²SCAN+rVV10's value. RPBE, without dispersion, has the same sign as r²SCAN+rVV10.", "zero_point_term_to_add_eV": {"r²SCAN+rVV10": 0.01}}, {"quantity": "reverse barrier", "definition": "The energy of the saddle less that of the path's end.", "eV": {"r²SCAN+rVV10": 2.76, "CCSD(T) on a cluster": 2.96, "HSE06-D3(BJ)": 2.77, "rev-vdW-DF2": 2.44, "RPBE": 2.42, "ωB97M-V on a cluster": 3.12}, "agreement": "The slab's 3 methods with dispersion span 0.33 eV, or 12% of r²SCAN+rVV10's value.", "zero_point_term_to_add_eV": {"r²SCAN+rVV10": -0.04}}, {"quantity": "largest rise", "definition": "Each method's own largest rise from one state to a later one, between the reactants and the products, among the states that it calculated. In r²SCAN+rVV10 it's from the path's start to the saddle.", "eV": {"r²SCAN+rVV10": 0.56, "CCSD(T) on a cluster": 0.89, "HSE06-D3(BJ)": 0.7, "rev-vdW-DF2": 0.49, "RPBE": 1.29, "ωB97M-V on a cluster": 0.92}, "agreement": "The slab's 3 methods with dispersion span 0.21 eV, or 37% of r²SCAN+rVV10's value.", "zero_point_term_to_add_eV": {"r²SCAN+rVV10": 0.0}}, {"quantity": "adsorption energy", "definition": "The energy of the path's start less that of the reactants apart. It's negative where the gas binds, before it reacts. Only places near the reacting sites were searched.", "eV": {"r²SCAN+rVV10": -0.19, "CCSD(T) on a cluster": -0.17, "HSE06-D3(BJ)": -0.19, "rev-vdW-DF2": -0.17, "RPBE": 0.09, "ωB97M-V on a cluster": -0.17}, "agreement": "The slab's 3 methods with dispersion agree on the sign, and span 0.02 eV, or 11% of r²SCAN+rVV10's value. RPBE, without dispersion, has the opposite sign to r²SCAN+rVV10.", "zero_point_term_to_add_eV": {"r²SCAN+rVV10": 0.01}}, {"quantity": "reaction energy", "definition": "The energy of the path's end less that of the reactants apart. It's negative where the step releases energy. The product is the minimum in which this path ends, and may not be the lowest.", "eV": {"r²SCAN+rVV10": -2.39, "CCSD(T) on a cluster": -2.24, "HSE06-D3(BJ)": -2.25, "rev-vdW-DF2": -2.12, "RPBE": -1.13, "ωB97M-V on a cluster": -2.37}, "agreement": "The slab's 3 methods with dispersion agree on the sign, and span 0.27 eV, or 11% of r²SCAN+rVV10's value. RPBE, without dispersion, has the same sign as r²SCAN+rVV10.", "zero_point_term_to_add_eV": {"r²SCAN+rVV10": 0.04}}], "rate_constants": {"about": "log₁₀ of rates in s⁻¹ over one saddle at one site, by harmonic transition-state theory. Each takes its method's energies, and r²SCAN+rVV10's quantum vibrations of the atoms that the zero-point terms cover, with those under 50 cm⁻¹ raised to that. The spread is that of the methods with dispersion. It isn't the whole error, since tunnelling, other paths, anharmonic motion and the other atoms' entropy are left out. None is given where a barrier is too low for the theory, or from a molecule that the method binds by under 3kT. They haven't been checked against measurements, and aren't rates of growth or etching.", "tables": [{"of": "From the gas over the saddle. It's for a free site and an ideal gas at 1 Torr, and holds while adsorbed molecules mostly desorb again. None is given where they would mostly fill the site.", "rates": [{"celsius": 25, "log10_per_second": {"r²SCAN+rVV10": -4.9, "CCSD(T) on a cluster": -10.7, "HSE06-D3(BJ)": -7.2, "rev-vdW-DF2": -3.9, "RPBE": -20.3, "ωB97M-V on a cluster": -11.2}, "spread_in_decades": 7.3}, {"celsius": 250, "log10_per_second": {"r²SCAN+rVV10": -1.8, "CCSD(T) on a cluster": -5.1, "HSE06-D3(BJ)": -3.2, "rev-vdW-DF2": -1.3, "RPBE": -10.7, "ωB97M-V on a cluster": -5.5}, "spread_in_decades": 4.2}, {"celsius": 600, "log10_per_second": {"r²SCAN+rVV10": -0.1, "CCSD(T) on a cluster": -2.1, "HSE06-D3(BJ)": -0.9, "rev-vdW-DF2": 0.2, "RPBE": -5.4, "ωB97M-V on a cluster": -2.3}, "spread_in_decades": 2.5}]}, {"of": "From the path's start over the saddle. The molecule can desorb instead, so this doesn't rank gases by how readily they react.", "rates": [{"celsius": 25, "log10_per_second": {"r²SCAN+rVV10": 2.1, "CCSD(T) on a cluster": -3.5, "HSE06-D3(BJ)": -0.4, "rev-vdW-DF2": 3.2, "RPBE": null, "ωB97M-V on a cluster": -4.0}, "spread_in_decades": 7.2}, {"celsius": 250, "log10_per_second": {"r²SCAN+rVV10": 6.1, "CCSD(T) on a cluster": 2.9, "HSE06-D3(BJ)": 4.7, "rev-vdW-DF2": 6.7, "RPBE": null, "ωB97M-V on a cluster": 2.6}, "spread_in_decades": 4.1}]}, {"of": "Backwards from the path's end over the saddle.", "rates": [{"celsius": 25, "log10_per_second": {"r²SCAN+rVV10": -33.3, "CCSD(T) on a cluster": -36.5, "HSE06-D3(BJ)": -33.3, "rev-vdW-DF2": -27.8, "RPBE": -27.4, "ωB97M-V on a cluster": -39.3}, "spread_in_decades": 11.5}, {"celsius": 250, "log10_per_second": {"r²SCAN+rVV10": -13.3, "CCSD(T) on a cluster": -15.1, "HSE06-D3(BJ)": -13.3, "rev-vdW-DF2": -10.2, "RPBE": -9.9, "ωB97M-V on a cluster": -16.7}, "spread_in_decades": 6.5}, {"celsius": 600, "log10_per_second": {"r²SCAN+rVV10": -2.6, "CCSD(T) on a cluster": -3.7, "HSE06-D3(BJ)": -2.6, "rev-vdW-DF2": -0.8, "RPBE": -0.6, "ωB97M-V on a cluster": -4.7}, "spread_in_decades": 3.9}]}]}, "notes": ["A separate search over sites and conformers found no product of this equation alone that lies more than 0.05 eV below this path's."], "states": {"about": "All of these are r²SCAN+rVV10's, unless a key names another method. An atom's number is its place in the cell, and a bonded neighbour is any atom within about 1.3 times the sum of the covalent radii, which at a saddle can be a mere contact. Energies count from the surface before the step, with any arriving gas far away. An imaginary wavenumber is from DFT's curvature along a direction that the optimiser's model gave, so its size is a lower limit. Bader's charges are left out where their basins were doubtful, and on a slab with covalent bonds between like atoms, where their signs can mislead. Löwdin's are on another scale, and are too positive by the electrons that their orbitals miss, as their mean shows. A slab's gap and edges are those of the whole thin slab at its k-points, surface states and underside included, so they aren't the material's own. Those points omit Γ, so they can overstate even the slab's gap, and serve only to compare states. Where a molecule has no bound empty level, its LUMO is a state of its box. The dipole is the whole cell's, and is positive where its positive end is on top.", "in_order": [{"state": "the surface before the step", "is": "a minimum", "lengths_Å": {"Ge49–Si48": 2.45}, "bonded_neighbours_Å": {"Si48": "Si36 2.34, Si56 2.36, Si33 2.42, Ge49 2.45", "Ge49": "Cl73 2.14, Cl81 2.26, Si41 2.38, Si48 2.45"}, "loewdin_charges_e": {"Si48": 0.03, "Ge49": 0.5, "mean of all atoms": 0.04}, "gap_eV": {"r²SCAN+rVV10": 1.55, "HSE06-D3(BJ)": 2.01}, "band_edges_from_the_vacuum_eV": {"r²SCAN+rVV10": {"highest_filled": -6.25, "lowest_empty": -4.7}, "HSE06-D3(BJ)": {"highest_filled": -6.58, "lowest_empty": -4.57}}, "dipole_e_Å": -0.7}, {"state": "the arriving gas", "is": "a molecule of Cl₂", "lengths_Å": {"Cl83–Cl84": 1.99}, "bonded_neighbours_Å": {"Cl83": "Cl84 1.99", "Cl84": "Cl83 1.99"}, "loewdin_charges_e": {"Cl83": 0.05, "Cl84": 0.05, "mean of all atoms": 0.05}, "homo_lumo_gap_eV": {"r²SCAN+rVV10": 3.47, "HSE06-D3(BJ)": 4.75}}, {"state": "the path's start", "is": "a minimum", "energy_eV": -0.19, "lengths_Å": {"Ge49–Cl83": 6.19, "Si48–Cl84": 5.51, "Cl83–Cl84": 2.0, "Ge49–Si48": 2.45}, "bonded_neighbours_Å": {"Si48": "Si36 2.34, Si56 2.36, Si33 2.42, Ge49 2.45", "Ge49": "Cl73 2.15, Cl81 2.25, Si41 2.37, Si48 2.45", "Cl83": "Cl84 2.00", "Cl84": "Cl83 2.00"}, "loewdin_charges_e": {"Si48": 0.03, "Ge49": 0.49, "Cl83": 0.03, "Cl84": 0.04, "mean of all atoms": 0.04}, "gap_eV": {"r²SCAN+rVV10": 1.55, "HSE06-D3(BJ)": 2.01}, "dipole_e_Å": -0.76}, {"state": "the saddle", "is": "a saddle", "energy_eV": 0.37, "lengths_Å": {"Ge49–Cl83": 4.46, "Si48–Cl84": 2.99, "Cl83–Cl84": 2.1, "Ge49–Si48": 2.69}, "angles_deg": {"Cl84–Cl83–Ge49": 22, "Si48–Ge49–Cl83": 86, "Cl83–Cl84–Si48": 162, "Ge49–Si48–Cl84": 55}, "imaginary_wavenumber_per_cm": 43, "bonded_neighbours_Å": {"Si48": "Si56 2.39, Si33 2.41, Si36 2.43, Ge49 2.69", "Ge49": "Cl73 2.19, Cl81 2.22, Cl84 2.62, Si41 2.37, Si48 2.69", "Cl83": "Cl84 2.10", "Cl84": "Cl83 2.10, Ge49 2.62"}, "loewdin_charges_e": {"Si48": 0.07, "Ge49": 0.48, "Cl83": -0.06, "Cl84": 0.07, "mean of all atoms": 0.04}, "gap_eV": {"r²SCAN+rVV10": 1.14, "HSE06-D3(BJ)": 1.66}, "dipole_e_Å": -0.76}, {"state": "the path's end", "is": "a minimum", "energy_eV": -2.39, "lengths_Å": {"Ge49–Cl83": 2.18, "Si48–Cl84": 2.11, "Cl83–Cl84": 3.15, "Ge49–Si48": 4.47}, "bonded_neighbours_Å": {"Si48": "Cl84 2.11, Si33 2.32, Si56 2.33, Si36 2.37", "Ge49": "Cl73 2.17, Cl83 2.18, Cl81 2.18, Si41 2.54", "Cl83": "Ge49 2.18", "Cl84": "Si48 2.11"}, "loewdin_charges_e": {"Si48": 0.3, "Ge49": 0.7, "Cl83": -0.22, "Cl84": -0.17, "mean of all atoms": 0.04}, "gap_eV": {"r²SCAN+rVV10": 1.6, "HSE06-D3(BJ)": 2.07}, "dipole_e_Å": -0.86}]}, "structures": {"about": "Positions in Å of the reacting groups and the atoms that hold them, with the vacuum along +z. The minima and saddles are r²SCAN+rVV10's. The slab is periodic in its plane, so two bonded atoms may be printed a cell apart.", "the path's start": "Si33 0.04 5.39 12.53; Si36 2.80 2.67 12.29; Si41 4.15 6.99 13.66; Si48 1.52 3.94 13.78; Ge49 2.94 5.49 15.04; Si56 0.56 2.14 14.98; Cl73 1.41 5.99 16.47; Cl81 4.66 5.46 16.50; Cl83 2.30 3.71 20.94; Cl84 2.08 4.69 19.21", "the saddle": "Si33 0.01 5.40 12.53; Si36 2.76 2.78 12.43; Si41 4.27 6.91 13.55; Si48 1.40 4.06 13.98; Ge49 3.02 5.80 15.23; Si56 0.49 2.10 14.99; Cl73 2.45 7.78 15.96; Cl81 4.59 5.59 16.78; Cl83 0.37 5.21 18.76; Cl84 1.08 5.02 16.79", "the path's end": "Si33 -0.12 5.40 12.23; Si36 2.79 2.81 12.31; Si41 4.29 6.85 14.08; Si48 1.16 3.99 13.56; Ge49 3.63 6.30 16.47; Si56 0.44 2.20 14.86; Cl73 3.21 8.41 16.79; Cl81 5.47 5.70 17.48; Cl83 2.24 5.53 17.96; Cl84 1.32 5.57 14.95"}, "notes_on_the_results": {"doubts": ["The layer is crowded, with a Cl of the reacting atom 2.95 Å from another atom's, and the energies include that strain or its relief."]}, "run_times": ["r²SCAN+rVV10 relaxation, with the learned potential PET-MAD choosing the steps, 8 runs (80 to 84 atoms): 43 to 107 s each on 16 vCPUs (AMD EPYC, Intel Xeon).", "r²SCAN+rVV10 single point, with a search for lower electronic states, 11 runs (80 to 84 atoms): 68 to 198 s each on 16 vCPUs (AMD EPYC, Intel Xeon).", "search for the lowest product with the learned potential PET-MAD and D3(BJ), 2 runs (82 to 84 atoms): 189 to 262 s each on 16 vCPUs (AMD EPYC, Intel Xeon).", "r²SCAN+rVV10 relaxation of a molecule in the DFT code, with the learned potential PET-MAD choosing the steps (2 atoms): 10 s on 8 vCPUs (AMD EPYC).", "r²SCAN+rVV10 single point of a molecule in the DFT code, with a search for lower electronic states (2 atoms): 13 s on 8 vCPUs (AMD EPYC).", "relaxations with the learned potential PET-MAD and D3(BJ) (82 atoms): 150 s on 8 vCPUs (AMD EPYC).", "search for the step's paths with the learned potential PET-MAD and D3(BJ) (84 atoms): 3,726 s on 16 vCPUs (AMD EPYC).", "starts for a second search with the learned potential PET-MAD and D3(BJ) (84 atoms): 345 s on 8 vCPUs (AMD EPYC).", "searches for saddles and their ends with a learned potential, and not DFT (84 atoms): 259 s on one shared H100.", "r²SCAN+rVV10 search for saddles and their ends in the DFT code, with the learned potential PET-MAD choosing the steps (84 atoms): 602 s on 16 vCPUs (AMD EPYC).", "first guesses at the step's saddles with the learned potential PET-MAD and D3(BJ) (84 atoms): 228 s on 16 vCPUs (AMD EPYC).", "relaxations with a learned potential, and not DFT (84 atoms): 60 s on one shared H100.", "checks of the proposed structures with the learned potential PET-MAD and D3(BJ) (84 atoms): 18 s on 8 vCPUs (AMD EPYC).", "rev-vdW-DF2 single point of a molecule in the DFT code, with a search for lower electronic states (2 atoms): 9 s on 8 vCPUs (AMD EPYC).", "RPBE single point of a molecule in the DFT code, with a search for lower electronic states (2 atoms): 5 s on 8 vCPUs (AMD EPYC).", "HSE06-D3(BJ) single point of a molecule in the DFT code, with a search for lower electronic states (2 atoms): 9 s on 8 vCPUs (AMD EPYC).", "rev-vdW-DF2 single point, with a search for lower electronic states (82 atoms): 62 s on 16 vCPUs (AMD EPYC).", "RPBE single point, with a search for lower electronic states (82 atoms): 60 s on 16 vCPUs (AMD EPYC).", "HSE06-D3(BJ) single point, with a search for lower electronic states (82 atoms): 14 s on one H200.", "rev-vdW-DF2 single points on 3 structures in the DFT code, with a search for lower electronic states (84 atoms): 207 s on 16 vCPUs (AMD EPYC).", "RPBE single points on 3 structures in the DFT code, with a search for lower electronic states (84 atoms): 138 s on 16 vCPUs (AMD EPYC).", "HSE06-D3(BJ) single points on 3 structures in the DFT code, with a search for lower electronic states (84 atoms): 47 s on one H200.", "r²SCAN+rVV10 force constants by finite differences in the DFT code, 4 runs (82 to 84 atoms): 427 to 1,464 s each on 16 vCPUs (AMD EPYC, Intel Xeon).", "r²SCAN+rVV10 force constants by finite differences in the DFT code (2 atoms): 23 s on 8 vCPUs (AMD EPYC).", "single points of a molecule or a capped cluster in HSE06-D3(BJ), ωB97M-V, r²SCAN+rVV10, in a triple-zeta basis, in the DFT code, 5 runs (2 to 22 atoms): 3 to 51 s each on 8 vCPUs (AMD EPYC, Intel Xeon).", "CCSD(T) of a molecule or a capped cluster in a triple-zeta basis, with MP2 in a quadruple-zeta one, in the DFT code (20 atoms): 236 s on 16 vCPUs (AMD EPYC).", "CCSD(T) of a molecule or a capped cluster in a triple-zeta basis, with MP2 in a quadruple-zeta one, in the DFT code (2 atoms): 4 s on 8 vCPUs (AMD EPYC).", "CCSD(T) of a molecule or a capped cluster in a triple-zeta basis, with MP2 in a quadruple-zeta one, in the DFT code, 3 runs (22 atoms): 95 to 111 s each on 32 vCPUs (AMD EPYC)."]}